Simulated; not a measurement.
{"formula": "UCu2Si2", "space_group": "I4/mmm", "property": "plasma frequency and Fermi velocity", "method": {"name": "r²SCAN", "program": "The DFT code and BoltzTraP2 26.3.1", "known_error": "In our tests on 28 metals, its plasma frequencies missed the measured ones by 13% in the median and were mostly too high, most of all in the magnets Fe and FeSn, at 1.7 and 2.6 times the measured."}, "notes": ["BoltzTraP2 interpolated the bands from 140 irreducible k-points. The sums over the Fermi surface are at 300 K, without spin–orbit coupling. The plasma frequency is Drude's, unscreened. All electrons are taken to have one mean free path λ, which isn't calculated. Correlations that make electrons heavier are left out.", "In reality an actinide's 5f bands are much changed by spin–orbit coupling and by correlation, which are left out, so these figures are only a rough guide wherever those bands reach the Fermi level.", "These are the figures of the magnetic order that is given, and can change much with that order.", "The remaining notes are on the crystal's structure and ground state.", "A partly filled 5f shell has several states in r²SCAN, and a calculation can end in one that is up to 0.1 eV per atom above the lowest, with another gap and another ranking of the magnetic orders. In our tests, r²SCAN's volumes for metals with moments on uranium ran from 4% too small to 7% too large.", "DFT can miss strong correlation in the 5f bands of uranium, so the real states at the Fermi level may be quite different.", "r²SCAN can give a metal moments that are too large, or that the real one lacks, and can choose the wrong order."], "caution": "The crystal's structure or ground state is in some doubt; see the notes after the results.", "structure": {"cell": {"a": 3.983, "c": 9.992}, "sites": [["U", "2a", 0, 0, 0], ["Cu", "4d", 0, 0.5, 0.25], ["Si", "4e", 0, 0, 0.3807]], "relaxed_in": "r²SCAN", "starting_structure": "a measured one from the Crystallography Open Database"}, "values": {"plasma_frequency_eV": 2.68, "rms_fermi_velocity_1e5_m_per_s": 3.12, "resistivity_times_mean_free_path_1e-16_ohm_m2": 24.3, "lowest_plasma_frequency_eV": 2.03, "highest_plasma_frequency_eV": 2.95, "resistivity_times_mean_free_path_along_best_axis_1e-16_ohm_m2": 20.2, "resistivity_times_mean_free_path_along_worst_axis_1e-16_ohm_m2": 41.0}, "ground_state": {"method": "r²SCAN", "program": "dft", "energy_above_hull_meV_per_atom": 0, "magnetic_order": "antiferromagnetic"}, "notes_on_the_results": {"notes": ["The plasma frequency is 2.95 eV in the ab plane and 2.03 along c, with a root mean square of 2.68.", "The resistivity times λ is 20.2 × 10⁻¹⁶ Ω m² in the ab plane and 41.0 along c, with a harmonic mean of 24.3.", "The remaining notes are on the crystal's structure and ground state.", "The ground state's moments on uranium are the spins alone, without the orbital moments that spin–orbit coupling brings. The real moments on uranium, and their order, may be quite different, and in many such metals they vanish."]}, "run_times": {"this_property": ["r²SCAN single point with band energies, 7 runs (10 atoms, 588 k-points, spin-polarised): from 25 s (bands at 56 k-points) to 54 s (bands at 140 k-points) on 16 vCPUs, summing to 4.9 min.", "BoltzTraP2, band interpolation and Boltzmann transport, 2 runs (10 atoms, 14 bands): 4 s (56 irreducible k-points) and 5 s (140 irreducible k-points) on 4 vCPUs (Intel Xeon).", "Together these used 79 vCPU-minutes."]}}